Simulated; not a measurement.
{"formula": "AgTaS3", "space_group": "Cmcm", "property": "lattice thermal conductivity", "of": {"temperature_K": 600}, "method": {"name": "the phonons' Boltzmann equation with three-phonon, four-phonon and isotope scattering but none by electrons, and wave-like tunnelling between branches, on forces from r²SCAN", "program": "The DFT code, phono3py 4.13 and FourPhonon 1.3, with our own scripts for the force constants", "known_error": "In our tests near 300 K, some in PBEsol, crystals that were too anharmonic for this method or had imaginary modes came out at 0.3 to 4 times the measured value."}, "notes": ["In r²SCAN the crystal has no gap, or one of under 0.1 eV. Heat that electrons carry, which is most of a good metal's, is left out, and so is their scattering of phonons. In our test, InAs, InSb and black phosphorus, whose calculated gaps are under 0.1 eV, came within 13% of their measured conductivities. Cu, TiC and θ-TaN came within 15% of the lattice's part in published calculations that have that scattering, but W was 4 times as high. Al was about 2 to 3.5 times as high as published even without it. TiN, HfN, TaC and NbC, which were checked for their high values, were 4 to 9 times as high as published lattice parts.", "An element's sites are numbered in the order in which the structure lists them.", "The supercells' electrons are smeared by 0.2 eV, which weakens any anomaly that comes from the Fermi surface.", "Wavevectors q are in the reciprocal axes of the conventional cell. After ≡ comes the shortest equivalent one.", "The values leave out spin–orbit coupling.", "The remaining notes are on the crystal's structure and ground state.", "A real form can lie above another if it is made at high pressure or temperature. DFT can also misrank two forms, as r²SCAN puts rutile above anatase, and hcp Co above bcc.", "r²SCAN puts Cu's and Ag's filled d levels too high, so such a compound's gap is typically 0.6 to 1.1 eV too narrow, and can close."], "caution": "Some of these results are doubtful; see the notes after them.", "values": {"conductivity_W_per_m_K": null}, "structure": {"cell": {"a": 3.387, "b": 14.137, "c": 7.781}, "sites": [["Ag", "4a", 0, 0, 0], ["Ta", "4c", 0, 0.2627, 0.25], ["S", "4c", 0, 0.8962, 0.25], ["S", "8f", 0, 0.3266, 0.5707]], "relaxed_in": "r²SCAN", "starting_structure": "a calculated one from the Materials Project"}, "ground_state": {"method": "r²SCAN", "program": "dft", "energy_above_hull_meV_per_atom": 11, "magnetic_order": "none"}, "notes_on_the_results": {"notes": ["The conductivity isn't settled, since at 600 K the calculated widths of its phonons are on average 10.5% of their frequencies, and we trust this perturbation theory only up to 8%. Without four-phonon scattering, whose calculated rates are unsure once they are so high, the mean width would be 2.1%. The fitted force constants give no imaginary phonon.", "The solution itself came to 1.97 W/(m K), as a mean over directions. That and the figures below may be far off, and count as no values. In our tests, crystals that were too anharmonic mostly came out at 0.4 to 0.9 times their measured conductivities, but CuI at 4 times. The force constants were fitted to the forces in 128 randomly displaced supercells, without the long-range forces of Born charges, which need a gap.", "By direction, the solution came to 2.43 W/(m K) along a, 0.66 along b and 2.84 along c.", "The heat capacity is 2.16 MJ/(m³ K). In displacements as large as classical thermal motion's, the cubic forces are 20% of the harmonic ones. The strongest bonds set that figure, which says little of a loosely held atom. Over all the modes, most of which carry little heat, the phonons' widths are on average 10.5% of their frequencies, and would be 2.1% without four-phonon scattering. Four-phonon collisions make 32% of the scattering of those that carry the heat.", "Half of the heat is carried by phonons below 99 cm⁻¹, and nine tenths below 248, in a spectrum that reaches 390. Half is carried by free paths of over 5.2 nm, in modes that hold 4.2% of the heat capacity. Half is carried by phonons that are faster than 2.2 km/s, and half by those that live longer than 2.4 ps. These medians follow whichever modes still carry the heat, so more scattering can raise them. Those figures are of the mean over directions. In the worst one, half of the heat is carried by modes that hold 0.06% of the heat capacity, and the carriers' velocities have a median component that way of 1.3 km/s, and their lifetimes a median of 16 ps. In the best, those are 3.0%, 1.9 km/s and 2.1 ps.", "By frequency, in steps of 50 cm⁻¹ from zero, the shares of the heat are 16, 35, 25, 3, 11 and 7%, with 3% above 300. By branch, counted from the lowest at each wavevector, the first 6 carry 7, 5, 2, 1, 7 and 13%, and the other 24 together 66%.", "These are the 8 modes with the largest shares of the heat on this mesh of 1,190 wavevectors, each with its number of equivalent wavevectors, its frequency, speed and lifetime, and their joint share: branch 2 at q = (0, 1/5, 0), ×2, 12 cm⁻¹, 2.6 km/s, 110 ps, 2.3%; branch 1 at q = (0, 0, 1/7), ×2, 16 cm⁻¹, 2.6 km/s, 60 ps, 1.9%; branch 1 at q = (0, 1/5, 1/7), ×4, 18 cm⁻¹, 2.2 km/s, 37 ps, 1.3%; branch 2 at q = (0, 1/5, 1/7), ×4, 18 cm⁻¹, 2.2 km/s, 27 ps, 0.9%; branch 3 at q = (0, 1/5, 0), ×2, 19 cm⁻¹, 4.0 km/s, 18 ps, 0.8%; branch 1 at q = (1/17, 0, 1/7), ×4, 18 cm⁻¹, 2.4 km/s, 20 ps, 0.8%; branch 7 at q = (2/17, 1/5, 1/7), ×8, 72 cm⁻¹, 4.5 km/s, 3.6 ps, 0.7%; branch 1 at q = (1/17, 1/5, 1/7), ×8, 21 cm⁻¹, 1.9 km/s, 16 ps, 0.7%. The modes nearest Γ also stand for the longer waves that the mesh misses, so their shares, and those of the lowest frequencies, depend on the mesh. The four-phonon rates are sampled at random, so the lifetime and share of a mode that is scattered mostly that way can be far off.", "It would be 95% higher without four-phonon scattering, the same with one isotope of each element, and the same by relaxation times, which treat every collision as resisting the flow. The rise without four-phonon scattering is more than those collisions' share suggests, partly since it rests on modes with little other scattering, which are sampled coarsely. Tunnelling between modes gives 11% of it, or 0.21 W/(m K), which is left out of the shares of the heat above. Our own correction for the longest sound waves, which phono3py's mesh samples poorly, gives 4% of the conductivity. In grains of 100 nm, whose walls scatter every phonon, it is 1.78 W/(m K), or 90% as much. That includes 0.21 W/(m K) of tunnelling, which was calculated again with the walls' scattering added to the modes' widths. Of the heat in those grains, tunnelling aside, half is carried below 106 cm⁻¹ and nine tenths below 253, and the lowest three branches carry 8%. With tunnelling, the conductivity within such a grain is 2.29 W/(m K) along a, 0.47 along b and 2.58 along c. Tunnelling isn't calculated again for the mean values without four-phonon scattering and with one isotope of each element, but is held at 0.21 W/(m K).", "By the fitted force constants, the lowest optical mode at Γ is 28 cm⁻¹, moving the atoms mostly along a, with 100% of its kinetic energy on Ag; and the lowest mode of the waves that double the cell, at the zone-boundary point q = (1, 0, 0) ≡ (0, 1, 0), is 22 cm⁻¹, moving the atoms mostly along a, with 66% of its kinetic energy on Ta and 34% on S (23% on S2 and 11% on S1). Under 40 cm⁻¹ the fit can be off by tens of cm⁻¹, and can hide a weak instability. A mode can be low because its atoms are heavy, so these shares needn't show which atom is held most loosely.", "At 600 K its phonons are strongly damped. Heat then also shifts their frequencies, which is left out, and can change the value by a third or more.", "A separate calculation of its harmonic spectrum, by frozen waves, found no imaginary mode at its own wavevectors.", "The remaining notes are on the crystal's structure and ground state.", "The crystal's relaxation began in space group Cmc2_1 with 10 atoms in the primitive cell, and ended within 0.03 Å of the higher symmetry of space group Cmcm.", "The crystal lies 11 meV per atom above another structure of this formula, one from our own calculations in space group P-1."]}, "run_times": {"this_property": ["Drawing of randomly displaced supercells: 1 s on 4 vCPUs (AMD EPYC).", "r²SCAN single point, 132 runs: from 13 s (30 atoms, 3×3×3 k-mesh) to 64 s (50 atoms, 48 k-points) on 16 vCPUs (AMD EPYC), summing to 58 min.", "phono3py and FourPhonon, phonon Boltzmann transport with three-phonon scattering and randomly sampled four-phonon processes, after a fit of force constants to given forces (10 atoms, 1,190 three-phonon q-points): 4.9 min on 16 vCPUs (Intel Xeon).", "Together these used 17 vCPU-hours."]}}